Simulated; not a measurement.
{"formula": "ScZrV2Sb2", "space_group": "I4mm", "property": "orbital make-up of the electronic states", "method": {"name": "r²SCAN, with Löwdin's projections of the states", "program": "our DFT code", "known_error": "In our tests on 61 crystals, our DFT code and VASP agreed within 0.05 eV on a centre and 1 point on a share nine times in ten, but another choice of orbitals often changes a share by 10 to 60% of itself, and typically moves a centre by 0.1 eV, or by 0.3 for an early metal's d and 0.7 for a metal's p."}, "notes": ["Our DFT code projects the states on free atoms' orbitals, made orthogonal by Löwdin's method, and our own script averages over energy, so counts and shares are approximate.", "A shell's centre is the mean energy of the middle 80% of its filled states, over all its element's atoms, and its marks are the means around their 10% and 90% points. Its count includes its share of the bonds, so a formally empty shell has one too.", "Energies are from the Fermi level, and states are counted down to −17 eV. A shell may have gaps between its marks, so its centre is a mean and needn't be a level. Weight in a distant band can pull a mark far out, and the centre too.", "Densities of states are of both spins, and are converged to about 5%, except beside narrow peaks and in dips. Those at the Fermi level are averaged over about 0.1 eV, so beside a steep edge they take in its tail.", "The rest of the states lies in shells that aren't named, such as most elements' outer s, or in no orbital, as between the atoms. Most metals' empty p shells aren't projected on, so their neighbours' counts and shares take in part of that weight.", "The d shell of Sc is wide enough to take in part of the neighbours' states, so its weight in the filled states and at the Fermi level can be too high.", "These states are calculated without spin–orbit coupling, which would split Sb 5p.", "The remaining notes are on the crystal's structure and ground state.", "r²SCAN's large moments on V made several metals' volumes over 5% too large in our tests."], "caution": "The crystal's structure or ground state is in some doubt; see the notes after the results.", "structure": {"cell": {"a": 4.009, "c": 14.944}, "sites": [["Sc", "2a", 0, 0, 0], ["Zr", "2a", 0, 0, 0.3454], ["V", "4b", 0, 0.5, 0.1735], ["Sb", "2a", 0, 0, 0.5429], ["Sb", "2a", 0, 0, 0.8042]], "relaxed_in": "r²SCAN", "starting_structure": "a calculated one from the Open Quantum Materials Database"}, "values": {"filled_shells": {"Sc 3d": {"electrons_per_atom": 2.0, "centre_eV": -2.02, "lower_mark_eV": -5.9, "upper_mark_eV": -0.4}, "Zr 4d": {"electrons_per_atom": 3.3, "centre_eV": -2.21, "lower_mark_eV": -6.1, "upper_mark_eV": -0.4}, "V 3d": {"electrons_per_atom": 4.0, "centre_eV": -1.74, "lower_mark_eV": -3.8, "upper_mark_eV": -0.7}, "Sb 5s": {"electrons_per_atom": 1.5, "centre_eV": -10.58, "lower_mark_eV": -11.3, "upper_mark_eV": -8.7}, "Sb 5p": {"electrons_per_atom": 3.8, "centre_eV": -3.93, "lower_mark_eV": -5.5, "upper_mark_eV": -2.3}}, "states_at_the_fermi_level_per_eV_per_atom": 0.42, "mean_states_per_eV_per_atom_in_ranges_from_the_fermi_level": {"−1.5 to 0 eV": 0.78, "−0.3 to 0 eV": 0.44, "0 to 0.3 eV": 0.51, "0 to 1.5 eV": 0.93}, "shares_at_the_fermi_level_percent": {"V 3d": 43, "Zr 4d": 26, "Sc 3d": 18, "Sb 5p": 5, "Sb 5s": 1, "the rest": 8}, "states_at_the_fermi_level_per_eV_per_atom_of_its_element": {"Sc 3d": 0.45, "Zr 4d": 0.66, "V 3d": 0.55, "Sb 5s": 0.007, "Sb 5p": 0.065}}, "ground_state": {"method": "r²SCAN", "program": "our DFT code", "energy_above_hull_meV_per_atom": 32, "magnetic_order": "antiferromagnetic"}, "notes_on_the_results": {"notes": ["Within 1.5 eV of the Fermi level the density of states, per eV and atom and averaged over about 0.1 eV, is highest (1.54) at +1.30 eV. Within 1.5 eV of the Fermi level it is lowest (0.42) at −0.35 eV.", "The remaining notes are on the crystal's structure and ground state.", "Only some starts reach its moments, and DFT often gives such a metal moments that the real one lacks, so this one's may not be real."]}, "run_times": {"this_property": ["Our DFT code, r²SCAN single point with density of states (6 atoms, 9×9×9 k-mesh, 17×17×17 k-mesh for the density of states, spin-polarised): 3.1 min on 16 vCPUs (Intel Xeon)."]}}